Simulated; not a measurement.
{"formula": "Ni4ZnGa", "space_group": "C2/m", "property": "relaxed structure and formation energy", "method": {"name": "r²SCAN", "program": "dft", "known_error": "On alloys and other crystals with few anions or none in our tests, it missed measured formation enthalpies by 0.05 eV per atom and volumes by 1.5% on average. Its competing phases and elements may have used any of our builds. Put on one zero, their energies agreed within 0.13 meV per atom in nine of ten, but about one magnetic run in fifty ended in another state."}, "notes": ["A learned potential took the relaxation's first steps, and DFT finished it. No distortion of lower symmetry was looked for, except any that an order of spins or orbitals brings, so the crystal may be unstable against one.", "The hull is built from a list of measured and predicted phases of these elements, in the same method. Most of those were relaxed by a learned potential and then loosely by DFT, which in a few left the potential's cell as it was.", "In our tests the cohesive energies of 22 transition metals missed by 0.4 eV per atom on average, and a compound carries its elements' errors in proportion.", "The states at the Fermi level are averaged over about 0.1 eV.", "A label such as Ni1 counts that element's sites, in the structure's order.", "The formation energy is relative to ferromagnetic fcc Ni, hcp Zn and α-Ga.", "Our list of phases has no other structure of this formula, so none was compared."], "values": {"formation_energy_eV_per_atom": -0.184, "energy_above_hull_meV_per_atom": 86, "cohesive_energy_eV_per_atom": 4.0, "band_gap_eV": 0.0, "states_at_fermi_level_per_eV_per_atom": 0.65, "unenhanced_sommerfeld_coefficient_mJ_per_K2_per_mol_of_atoms": 1.53, "density_g_per_cm3": 9.08, "volume_Å3_per_atom": 11.27, "magnetic_order": "none", "dimensions_of_bonding": 3, "is_polar": false, "nearest_neighbours_Å": {"Ni–Ga": 2.47, "Ni–Zn": 2.49}, "neighbours": {"Ni1": "2 Ga at 2.49 Å, 7 Ni at 2.49 to 2.60 Å and 3 Zn (2 at 2.50 and 1 at 2.54 Å) [cuboctahedron]", "Ni2": "3 Ga (2 at 2.47 and 1 at 2.57 Å), 7 Ni (4 at 2.49, 1 at 2.55 and 2 at 2.60 Å) and 2 Zn at 2.49 Å [cuboctahedron]", "Zn": "10 Ni (4 at 2.49, 4 at 2.50 and 2 at 2.54 Å) and 2 Zn at 2.60 Å [cuboctahedron]", "Ga": "10 Ni (4 at 2.47, 4 at 2.49 and 2 at 2.57 Å) and 2 Ga at 2.60 Å [cuboctahedron]"}, "shortest_distances_of_other_pairs_Å": {"Zn–Ga": 3.4}, "lowest_mixture_of_other_formulas": [{"formula": "Ni3Ga", "space_group": "Pm-3m", "share_of_atoms": 0.667, "formation_energy_eV_per_atom": -0.278, "structure_is_from": "the Materials Project"}, {"formula": "NiZn", "space_group": "P4/mmm", "share_of_atoms": 0.333, "formation_energy_eV_per_atom": -0.254, "structure_is_from": "the Materials Project"}], "energy_above_that_mixture_meV_per_atom": 86}, "structure": {"cell": {"a": 8.375, "b": 2.596, "c": 6.806, "beta": 113.93}, "sites": [["Ni", "4i", 0.3319, 0, 0.1678], ["Ni", "4i", 0.3353, 0, 0.6657], ["Zn", "2a", 0, 0, 0], ["Ga", "2c", 0, 0, 0.5]], "relaxed_in": "r²SCAN", "before_relaxation": {"source": "a calculated one from the Alexandria database", "space_group": "C2/m", "cell": {"a": 8.486, "b": 2.632, "c": 6.905, "beta": 114}, "sites": [["Ni", "4i", 0.3321, 0, 0.1681], ["Ni", "4i", 0.3349, 0, 0.6654], ["Zn", "2a", 0, 0, 0], ["Ga", "2c", 0, 0, 0.5]]}}, "notes_on_the_results": {"notes": ["No lower state came from starting with parallel or opposed spins."]}, "run_times": {"relaxation_and_ground_state": ["The learned potential PET-OMat, first guess at the structure, which DFT may not use (6 atoms): 9 s on 4 vCPUs (Intel Xeon).", "r²SCAN single point, 10 runs (6 atoms): from 11 s (144 k-points, spin-polarised) to 36 s (540 k-points, spin-polarised, light settings) on 4 vCPUs (Intel Xeon), summing to 3.9 min.", "r²SCAN single point, 2 runs (12 atoms, 270 k-points, spin-polarised, light settings): 12 to 14 s each on 16 vCPUs (AMD EPYC).", "r²SCAN relaxation (6 atoms, 576 k-points, 6 steps): 11 s on 16 vCPUs (Intel Xeon).", "r²SCAN single point with band energies (6 atoms, 735 k-points, bands at 908 k-points): 6 s on 16 vCPUs (AMD EPYC).", "Together these used 27 vCPU-minutes."]}}